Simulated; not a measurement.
{"formula": "TaMn2", "space_group": "P6_3/mmc", "property": "phonon spectrum", "method": {"name": "harmonic phonons by finite displacements in r²SCAN", "program": "The DFT code for the forces and phonopy 4.13 for the interpolation, with our own scripts for the force constants and sums", "known_error": "In our tests on crystals that r²SCAN makes magnetic metals, the highest optical frequency at Γ, without any longitudinal shift, was typically 4% from the measured one and at worst 19% (12 crystals), but it gave a stable ferromagnet (hcp Co) a large imaginary mode in two programs."}, "notes": ["The force constants are from frozen waves at 6 distinct wavevectors, on a superlattice that is at least 9 Å across. One 10.5 Å across wasn't run, since it might have passed our limits on one calculation's memory, time or number of runs.", "Its magnetic state has less symmetry than its space group, as has any distortion that comes with it, which can split modes, and where it makes two kinds of one named point, the softer is listed.", "The electrons are smeared by 0.15 eV, which weakens any anomaly that comes from the Fermi surface.", "On a superlattice under 10 Å across the displacements may be off by 5% or more, since it has few of the long waves on which they rest.", "The sums over the modes are given whether or not the crystal survives to each temperature, and leave out anharmonicity, thermal expansion, the electrons' part and the spins' part.", "The k-points can move a metal's low modes far: in our tests a denser mesh raised one by half in one metal, and made a large imaginary one real in another.", "An instability that the Fermi surface causes between the calculated wavevectors could be missed, as could a weak one to a uniform strain.", "The Debye temperature is that of a Debye spectrum with the same mean frequency, and can lie far from the usual one, which rests on the sound waves.", "The dispersion's lines are in the reciprocal axes of the conventional cell, and run from Γ up to the wave that doubles the primitive cell. A point with * is interpolated, which is least sure for the lowest branches, and can make a real mode imaginary. On a superlattice under 10 Å across, a low mode with * can be off by half or more, as one was in our test of HfVGe. The moments make some equivalent directions unlike. Each line is only one of those, and its indices don't say which.", "The values leave out spin–orbit coupling.", "The remaining notes are on the crystal's structure and ground state.", "A non-collinear magnetic order, of which none was calculated, may be lower.", "r²SCAN can give a metal moments that are too large, or that the real one lacks, and can choose the wrong order."], "caution": "The crystal's structure or ground state is in some doubt; see the notes after the results.", "structure": {"cell": {"a": 4.972, "c": 7.988}, "sites": [["Ta", "4f", "1/3", "2/3", 0.0683], ["Mn", "2a", 0, 0, 0], ["Mn", "6h", 0.8284, 0.6568, 0.25]], "relaxed_in": "r²SCAN", "starting_structure": "a calculated one from the Materials Project"}, "values": {"has_imaginary_modes": false, "highest_frequency_cm-1": 371, "optical_frequencies_at_gamma_cm-1": [71, 102, 115, 115, 123, 134, 140, 145, 153, 155, 158, 160, 162, 164, 170, 174, 174, 178, 192, 193, 213, 228, 236, 236, 243, 250, 277, 284, 294, 296, 299, 356, 371], "frequencies_at_zone_boundary_cm-1": {"A": [57, 57, 62, 62, 95, 95, 124, 124, 129, 129, 143, 143, 156, 156, 159, 159, 176, 176, 180, 180, 182, 182, 187, 187, 233, 233, 241, 241, 276, 276, 281, 281, 295, 295, 364, 364], "M": [96, 99, 102, 108, 111, 113, 116, 119, 127, 134, 138, 146, 146, 155, 161, 162, 173, 183, 195, 205, 209, 219, 225, 228, 230, 238, 240, 248, 251, 261, 268, 284, 291, 296, 310, 318], "L": [100, 100, 107, 107, 111, 111, 119, 119, 130, 130, 135, 135, 147, 147, 166, 166, 181, 181, 187, 187, 221, 221, 231, 231, 235, 235, 240, 240, 259, 259, 267, 267, 295, 295, 316, 316]}, "dispersion_cm-1": {"(ζ, 0, 0)": {"ζ = 0": [0, 0, 0, 71, 102, 115, 115, 123, 134, 140, 145, 153, 155, 158, 160, 162, 164, 170, 174, 174, 178, 192, 193, 213, 228, 236, 236, 243, 250, 277, 284, 294, 296, 299, 356, 371], "ζ = 1/4*": [59, 60, 80, 87, 108, 119, 120, 122, 128, 140, 141, 150, 154, 156, 163, 165, 166, 183, 189, 192, 197, 201, 201, 204, 226, 236, 237, 244, 251, 273, 276, 288, 292, 295, 340, 352], "ζ = 1/2": [96, 99, 102, 108, 111, 113, 116, 119, 127, 134, 138, 146, 146, 155, 161, 162, 173, 183, 195, 205, 209, 219, 225, 228, 230, 238, 240, 248, 251, 261, 268, 284, 291, 296, 310, 318]}, "(ζ, ζ, 0)": {"ζ = 0": [0, 0, 0, 71, 102, 115, 115, 123, 134, 140, 145, 153, 155, 158, 160, 162, 164, 170, 174, 174, 178, 192, 193, 213, 228, 236, 236, 243, 250, 277, 284, 294, 296, 299, 356, 371], "ζ = 1/3*": [98, 102, 106, 110, 110, 111, 115, 116, 132, 136, 139, 142, 143, 155, 164, 186, 194, 195, 195, 202, 203, 206, 211, 217, 233, 239, 242, 243, 250, 250, 254, 285, 290, 295, 321, 328], "ζ = 1/2": [96, 99, 102, 108, 111, 113, 116, 119, 127, 134, 138, 146, 146, 155, 161, 162, 173, 183, 195, 205, 209, 219, 225, 228, 230, 238, 240, 248, 251, 261, 268, 284, 291, 296, 310, 318]}, "(0, 0, ζ)": {"ζ = 0": [0, 0, 0, 71, 102, 115, 115, 123, 134, 140, 145, 153, 155, 158, 160, 162, 164, 170, 174, 174, 178, 192, 193, 213, 228, 236, 236, 243, 250, 277, 284, 294, 296, 299, 356, 371], "ζ = 1/4*": [32, 32, 52, 70, 88, 117, 118, 123, 133, 134, 144, 148, 156, 157, 159, 160, 172, 174, 176, 176, 177, 188, 192, 199, 230, 236, 237, 247, 257, 278, 283, 291, 294, 296, 359, 369], "ζ = 1/2": [57, 57, 62, 62, 95, 95, 124, 124, 129, 129, 143, 143, 156, 156, 159, 159, 176, 176, 180, 180, 182, 182, 187, 187, 233, 233, 241, 241, 276, 276, 281, 281, 295, 295, 364, 364]}}, "density_of_states": {"bin_width_cm-1": 20, "percent_of_modes": [0, 0, 1, 2, 5, 11, 11, 8, 10, 10, 6, 10, 8, 5, 7, 1, 2, 2, 1]}, "mean_frequency_cm-1": 190, "mean_frequency_by_element_cm-1": {"Ta": 123, "Mn": 224}, "debye_temperature_of_the_mean_frequency_K": 365, "widest_gap_cm-1": 0, "zero_point_energy_meV_per_atom": 35.3, "vibrational_free_energy_meV_per_atom": {"50 K": 35, "100 K": 32, "200 K": 17, "298 K": -10, "600 K": -132, "1000 K": -354}, "vibrational_entropy_J_per_K_mol_atoms": {"50 K": 2.0, "100 K": 8.6, "200 K": 21.1, "298 K": 30.0, "600 K": 46.7, "1000 K": 59.3}, "isochoric_heat_capacity_J_per_K_mol_atoms": {"50 K": 5.2, "100 K": 14.2, "200 K": 21.1, "298 K": 23.1, "600 K": 24.5, "1000 K": 24.8}, "isochoric_specific_heat_at_298_K_J_per_g_K": 0.238, "mean_on_site_force_constant_N_per_m": {"Ta": 173, "Mn": 174}, "rms_displacement_along_one_axis_at_298_K_Å": {"Ta": 0.059, "Mn": 0.063}, "rms_displacement_along_one_axis_at_0_K_Å": {"Ta": 0.029, "Mn": 0.039}, "rms_displacement_by_axis_at_298_K_Å": {"Ta": {"c": 0.056, "perpendicular to c": 0.06}, "Mn": {"c": 0.068, "perpendicular to c": 0.061}}}, "measured": ["Measured: Debye temperature 370 K (polycrystal, calorimetric, low-temperature)."], "ground_state": {"method": "r²SCAN", "program": "dft", "energy_above_hull_meV_per_atom": 0, "magnetic_order": "antiferromagnetic"}, "notes_on_the_results": {"notes": ["The zone's boundary is listed only where a wave doubles the cell. The softest mode there has 74% of its kinetic energy on Ta and 26% on Mn, and moves the atoms mostly perpendicular to c. Ta moves furthest.", "The spectrum has no gap wider than 6 cm⁻¹.", "The forces are those of its calculated antiferromagnetic order at 0 K.", "The remaining notes are on the crystal's structure and ground state.", "In its magnetic order, a distortion strains the crystal by up to 1.1% and shifts atoms by up to 0.06 Å, which is averaged out in the structure that is given."]}, "run_times": {"this_property": ["r²SCAN single point, 55 runs (spin-polarised): from 28 s (24 atoms, 240 k-points) to 15 min (48 atoms, 120 k-points) on 16 vCPUs, summing to 5.0 h.", "phonopy, phonon spectrum and thermal properties from given force constants (12 atoms): 2 s on 4 vCPUs (AMD EPYC).", "phonopy, phonon density of states from given force constants (12 atoms): 2 s on 4 vCPUs (AMD EPYC).", "phonopy, phonon dispersion from given force constants (12 atoms): 2 s on 4 vCPUs (AMD EPYC).", "Together these used 81 vCPU-hours."]}}